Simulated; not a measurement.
{"formula": "KCrW2O8", "space_group": "P-3m1", "property": "Bader charges", "method": {"name": "r²SCAN+U (U = 1 eV on Cr and 3 eV on W), with Bader's analysis of the density", "program": "our DFT code", "known_error": "In our tests on over 100 crystals, our DFT code's and VASP's mean charges of an element differed by 0.01 e in the median, and by about 0.3 e at most, in perchlorates, where our DFT code's match a calculation with all the electrons."}, "notes": ["Sites are numbered by element in the order of the structure's list, and are given only where an element's atoms differ by 0.05 e or more.", "A Bader charge is not an oxidation state: in a salt it's usually smaller, and in an alloy it also counts how the atoms share the space.", "Our own script averages the atoms' charges, and gives any maximum of the density on a bond between two like atoms of a non-metal or metalloid to those atoms.", "The values leave out spin–orbit coupling.", "The remaining notes are on the crystal's structure and ground state.", "In our tests on oxides, the gap in r²SCAN with a U missed measured ones by 0.5 eV on average, and was about as often too wide as too narrow.", "r²SCAN+U can choose the wrong magnetic order, or give one to a crystal that really has none."], "structure": {"cell": {"a": 5.673, "c": 7.009}, "sites": [["K", "1a", 0, 0, 0], ["Cr", "1b", 0, 0, 0.5], ["W", "2d", "1/3", "2/3", 0.2549], ["O", "2d", "1/3", "2/3", 1.0064], ["O", "6i", 0.1605, 0.8395, 0.3342]], "relaxed_in": "r²SCAN+U (U = 1 eV on Cr and 3 eV on W)", "starting_structure": "a calculated one from the Open Quantum Materials Database"}, "values": {"mean_charges_e": {"K": 0.89, "Cr": 2.02, "W": 3.02, "O": -1.12}, "charges_of_unlike_sites_e": {"O1": -1.04, "O2": -1.14}, "mean_basin_volumes_Å3": {"K": 19.0, "Cr": 7.5, "W": 11.8, "O": 17.5}}, "ground_state": {"method": "r²SCAN+U", "program": "our DFT code", "energy_above_hull_meV_per_atom": 35, "magnetic_order": "antiferromagnetic"}, "notes_on_the_results": {"notes": ["The basins leave out 3% of the cell, where the density is under 0.001 electrons per bohr³."]}, "run_times": {"this_property": ["Our DFT code, r²SCAN+U single point with Bader charges (24 atoms, 144 k-points, spin-polarised): 50 s on 16 vCPUs (Intel Xeon)."]}}